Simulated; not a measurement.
{"formula": "Sr3PuO6", "space_group": "R-3", "property": "electric field gradients and quadrupole couplings", "method": {"name": "r²SCAN+U (U = 1 eV on Pu)", "program": "dft", "known_error": "In our tests on 74 crystals, none a known magnet or with a U, 83 quadrupole couplings lay typically 10% from the measured ones, but small ones can be far off, and in four salts with nearly degenerate d orbitals Fe's Mössbauer splittings were mostly 1.6 to 3 times too large."}, "notes": ["The gradients are for atoms at rest. Vzz is the tensor's principal value of largest size. A coupling is the size of eQVzz/h, for the isotope's tabulated quadrupole moment Q (Stone, IAEA, INDC(NDS)-0833, 2021). A site's number counts its element's sites in the structure's order.", "Spin–orbit coupling is left out, which can move the gradients at and beside Pu. In our tests it moved some heavy elements' by next to nothing, and Bi's in Bi₂Se₃ by over half.", "The remaining notes are on the crystal's structure and ground state.", "With spin–orbit coupling a gap in r²SCAN+U is usually too narrow, so it needn't be nearer the real one than the gap without.", "r²SCAN+U can choose the wrong magnetic order, or give one to a crystal that really has none."], "caution": "Some of these results are doubtful; see the notes after them.", "values": {"sites": {"Sr": {"Vzz_1e21_V_per_m2": -3.93, "asymmetry": 0.21, "isotope": "87Sr", "quadrupole_coupling_size_MHz": 29.0, "highest_NQR_line_MHz": 4.81}, "Pu1": {"Vzz_1e21_V_per_m2": null}, "Pu2": {"Vzz_1e21_V_per_m2": null}, "O1": {"Vzz_1e21_V_per_m2": 3.43, "asymmetry": 0.28, "Vzz_axis": "towards a neighbouring Pu", "isotope": "17O", "quadrupole_coupling_size_MHz": 2.12, "highest_NQR_line_MHz": 0.627}, "O2": {"Vzz_1e21_V_per_m2": 3.92, "asymmetry": 0.33, "Vzz_axis": "towards a neighbouring Pu", "isotope": "17O", "quadrupole_coupling_size_MHz": 2.42, "highest_NQR_line_MHz": 0.712}}}, "structure": {"cell": {"a": 10.053, "c": 11.86}, "sites": [["Sr", "18f", 0.0379, 0.2677, 0.2102], ["Pu", "3a", 0, 0, 0], ["Pu", "3b", 0, 0, 0.5], ["O", "18f", 0.0255, 0.1743, 0.8927], ["O", "18f", 0.0283, 0.1893, 0.4082]], "relaxed_in": "r²SCAN+U (U = 1 eV on Pu)", "starting_structure": "a calculated one from the Alexandria database"}, "ground_state": {"method": "r²SCAN+U", "program": "dft", "energy_above_hull_meV_per_atom": 0, "magnetic_order": "ferromagnetic", "kind_of_order_is_decided_in_this_method": false}, "notes_on_the_results": {"notes": ["In 10²¹ V/m², Vzz comes out as −24.1 (asymmetry 0.02) at Pu1 and +34.3 (asymmetry 0.34) at Pu2. That isn't given as a value, since the f shell may be partly filled, and this calculation can't be relied on for which of its orbitals are filled.", "By Löwdin's projections, O1's p orbital along the axis of Vzz holds 1.53 electrons, and the two across it 1.65 each on average; O2's p orbital along the axis of Vzz holds 1.52 electrons, and the two across it 1.65 each on average. These counts move charge from anions to cations, so they compare only between sites with like neighbours, and to about 0.03 electron. In our tests an imbalance of under 0.2 electron followed the gradient poorly.", "The gradients are those of the magnetic state, whose order, uneven filling of the orbitals or slight distortion can give a site a gradient or an asymmetry that the structure's symmetry forbids. Where it makes a site's atoms differ, the largest is given. Vzz runs from +3.75 to +3.92 at O2 and from −3.93 to −3.79 at Sr. An NQR line leaves out the hyperfine field of that order, which would split it.", "The remaining notes are on the crystal's structure and ground state.", "The ground state's moments on plutonium are the spins alone, without the orbital moments that spin–orbit coupling brings. The real moments on plutonium, and their order, may be quite different, or they may vanish.", "The magnetic order is undecided, since the lowest states are too close to rank with confidence.", "The gap depends on the order: in r²SCAN+U and on the same k-points, another state, with opposed spins and no net moment, has a gap that is 0.09 eV wider.", "An order of the f orbitals shifts atoms by up to 0.01 Å, which is averaged out in the structure that is given.", "The electrons with a U may settle in several states, and this is the lowest that a search found in this cell."]}, "run_times": {"this_property": ["r²SCAN+U single point with electric field gradients (20 atoms, 128 k-points, spin-polarised): 1.8 min on 16 vCPUs (Intel Xeon).", "r²SCAN+U single point (20 atoms, 128 k-points, spin-polarised): 1.7 min on 16 vCPUs (Intel Xeon).", "Together these used 56 vCPU-minutes."]}}